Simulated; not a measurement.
{"formula": "BaOs2P2", "space_group": "I4/mmm", "property": "electric field gradients and quadrupole couplings", "method": {"name": "r²SCAN", "program": "dft", "known_error": "These runs use's own PAW data, which differ from the ground state's."}, "notes": ["The gradients are for atoms at rest. Vzz is the tensor's principal value of largest size. A coupling is the size of eQVzz/h, for the isotope's tabulated quadrupole moment Q (Stone, IAEA, INDC(NDS)-0833, 2021).", "Spin–orbit coupling is left out, which can move the gradients at and beside Os. In our tests it moved some heavy elements' by next to nothing, and Bi's in Bi₂Se₃ by over half.", "We haven't compared a gradient at Os with measurement, so the known error doesn't cover it."], "caution": "Some of these results are doubtful; see the notes after them.", "values": {"sites": {"Ba": {"Vzz_1e21_V_per_m2": -12.2, "asymmetry": 0.0, "isotope": "137Ba", "quadrupole_coupling_size_MHz": 69.6, "highest_NQR_line_MHz": 34.8}, "Os": {"Vzz_1e21_V_per_m2": 24.8, "asymmetry": 0.0, "Vzz_axis": "along c", "isotope": "189Os", "quadrupole_coupling_size_MHz": 517, "highest_NQR_line_MHz": 258}, "P": {"Vzz_1e21_V_per_m2": -2.2, "asymmetry": 0.0}}}, "structure": {"cell": {"a": 4.052, "c": 12.276}, "sites": [["Ba", "2a", 0, 0, 0], ["Os", "4d", 0, 0.5, 0.25], ["P", "4e", 0, 0, 0.3435]], "relaxed_in": "r²SCAN", "starting_structure": "a calculated one from the Materials Project"}, "ground_state": {"method": "r²SCAN", "program": "dft", "energy_above_hull_meV_per_atom": 0, "magnetic_order": "none"}, "notes_on_the_results": {"notes": ["By Löwdin's projections in the DFT code, Os's d orbitals hold 7.26 electrons, and dxy + dx²−y² − (dxz + dyz)/2 − dz² is −0.27, with z along the axis of Vzz. These counts move charge from anions to cations, so they compare only between sites with like neighbours, and to about 0.03 electron. A positive imbalance makes Vzz more positive, but uneven p orbitals, which aren't counted, often outweigh it.", "At Ba and P, a coarser mesh of k-points may change the gradient by up to a quarter, or by 0.04 × 10²¹ V/m² where it is small."]}, "run_times": {"this_property": ["r²SCAN single point with electric field gradients (5 atoms, 4,000 k-points): 69 s on 4 vCPUs (Intel Xeon).", "r²SCAN single point with electric field gradients on a coarser k-mesh as a check (5 atoms, 1,944 k-points): 8 s on 4 vCPUs (AMD EPYC).", "r²SCAN single point (5 atoms, 864 k-points): 11 s on 4 vCPUs (AMD EPYC).", "Together these used 5.9 vCPU-minutes."]}}